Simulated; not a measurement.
{"formula": "K3Ta2AsSe11", "space_group": "Cc", "property": "the band gap in LAK, TASK, mTASK or HLE17, semilocal stand-ins for a hybrid", "method": {"name": "a meta-GGA made for gaps, starting from the crystal as relaxed in r²SCAN+rVV10", "program": "VASP 6.6.1", "settings": {"functional": "LAK"}, "run_in": "LAK", "in_general": "Each meta-GGA is self-consistent on the ground state's structure and magnetic order, without spin–orbit coupling. Against measured gaps, our mean signed errors for s–p semiconductors and for insulators over 4.5 eV were: TASK +0.1 and −0.5 eV, mTASK +0.4 and +0.5, LAK −0.2 and −2.4, HLE17 −0.3 and −1.7, and r²SCAN −0.6 and −2.5. All were low for oxides with empty d shells, and TASK averaged −0.7 in oxides and fluorides. VASP gives the levels, and our own scripts find the band edges. Any check in GPAW calls Libxc through a wrapper of our own for LAK and HLE17, and makes some of its PAW files afresh."}, "values": {"band_gap_in_LAK_in_eV": 1.66, "excess_of_the_least_direct_gap_over_the_band_gap_in_LAK_in_eV": 0.05}, "structure": {"cell": {"a": 14.902, "b": 12.882, "c": 9.946, "beta": 100.61}, "sites": [["K", "4a", 0, 0.0674, 0], ["K", "4a", 0.1174, 0.417, 0.7547], ["K", "4a", 0.2431, 0.0751, 0.6626], ["Ta", "4a", 0.1988, 0.2286, 0.2728], ["Ta", "4a", 0.3832, 0.2921, 0.0878], ["As", "4a", 0.4604, 0.1495, 0.8173], ["Se", "4a", 0.0372, 0.1703, 0.6742], ["Se", "4a", 0.087, 0.3117, 0.0724], ["Se", "4a", 0.1174, 0.3497, 0.4268], ["Se", "4a", 0.1271, 0.076, 0.3299], ["Se", "4a", 0.2031, 0.2019, 0.0127], ["Se", "4a", 0.2986, 0.4656, 0.0264], ["Se", "4a", 0.3078, 0.4062, 0.2521], ["Se", "4a", 0.332, 0.248, 0.4838], ["Se", "4a", 0.3683, 0.1554, 0.2945], ["Se", "4a", 0.3915, 0.3159, 0.8284], ["Se", "4a", 0.395, 0.0922, 0.0123]], "relaxed_in": "r²SCAN+rVV10", "starting_structure": "a measured one from the Crystallography Open Database"}, "notes_on_the_results": {"notes": ["Band gap in LAK, by VASP, on the structure that r²SCAN+rVV10 gave: 1.66 eV, indirect, from a point near k = (0.4, 0, 0.38) to a point near k = (0.85, 0, −0.58). At their nearest, the two edges' k-points lie 0.20 Å⁻¹ apart. The least direct gap is 1.71 eV, at a point near k = (0.74, 0.06, −0.59). Here k is in the reciprocal axes of the conventional cell.", "Band gap in r²SCAN+rVV10 itself, by our DFT code in the ground state: 1.45 eV, indirect, from a point near k = (0, 0.65, 0) to a point near k = (0.85, 0, −0.58)."]}, "run_times": {"this_calculation": ["VASP, LAK ground state and band-edge search (34 atoms, 12 k-points): 76 min on 16 vCPUs (AMD EPYC)."]}}